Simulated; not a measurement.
{"formula": "Rb4H2S", "space_group": "I4_1/amd", "property": "effective masses", "method": {"name": "r²SCAN+rVV10 without spin–orbit coupling or phonons, as the bare bands' conductivity masses, averaged over each edge's carriers at 300 K", "program": "The DFT code and BoltzTraP2 26.3.1", "known_error": "We have no test on bands as narrow as its holes', whose masses depend strongly on the functional, and whose real carriers often hop as small polarons, while in our tests the electrons' masses of 12 semiconductors were 8% off HSE06's."}, "notes": ["A carrier's mass is the harmonic mean over directions.", "The distance to the next band is the least at one k-point, among the states within 0.1 eV of the edge.", "Coordinates of k are in the reciprocal axes of the conventional cell.", "The remaining notes are on the crystal's structure and ground state.", "The gap in r²SCAN+rVV10 is typically 20 to 30% too narrow, by our tests."], "structure": {"origin_choice": 2, "cell": {"a": 9.765, "c": 9.397}, "sites": [["Rb", "16h", 0, 0.0711, 0.6942], ["H", "8c", 0, 0, 0], ["S", "4b", 0, 0.25, 0.375]], "relaxed_in": "r²SCAN+rVV10", "starting_structure": "a calculated one from the Alexandria database"}, "values": {"electron_mass_mₑ": 2.6, "electron_masses_by_direction_mₑ": {"in the ab plane": 1.8, "along c": 17}, "electron_density_of_states_mass_mₑ": 9.5, "effective_density_of_conduction_states_at_300_K_per_cm3": 7.3e+20, "conduction_bottom_at": "zone-boundary point k = (0.5, 0, 0.5)", "distance_to_the_next_conduction_band_eV": 0.07, "hole_mass_mₑ": 19, "hole_masses_by_direction_mₑ": {"in the ab plane": 20, "along c": 16}, "hole_density_of_states_mass_mₑ": 22, "effective_density_of_valence_states_at_300_K_per_cm3": 2.5e+21, "valence_top_at": "Γ", "distance_to_the_next_valence_band_eV": 0.0}, "ground_state": {"method": "r²SCAN+rVV10", "program": "dft", "energy_above_hull_meV_per_atom": 34, "magnetic_order": "none"}, "run_times": {"this_property": ["r²SCAN+rVV10 single point with band energies, 2 runs (14 atoms, 3×3×3 k-mesh): 9 s (bands at 1 k-point) and 16 s (bands at 18 k-points) on 4 vCPUs (Intel Xeon).", "r²SCAN+rVV10 single point with band energies, 5 runs (14 atoms, 3×3×3 k-mesh): from 6 s (bands at 116 k-points) to 14 s (bands at 256 k-points) on 16 vCPUs, summing to 50 s.", "BoltzTraP2, band interpolation and Boltzmann transport (14 atoms, 9 bands, 435 irreducible k-points): 9 s on 4 vCPUs (Intel Xeon).", "Together these used 16 vCPU-minutes."]}}